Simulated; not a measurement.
{"formula": "MgGa2GeN4", "space_group": "I-42m", "property": "point defect", "of": {"defect": "Mg vacancy"}, "method": {"name": "HSE06 supercell at one k-point, with the atoms held where r²SCAN left them after a search in PBEsol, and corrected for its size", "program": "VASP 6.6.1, with our DFT code for the band gap and the permittivities, and pydefect 0.10.1 for the correction", "known_error": "This sort of defect wasn't checked systematically, but donors' levels deeper than 0.1 eV were 0.3 eV from measured ones on average, and anion vacancies' 0.5 eV; it binds localised holes less deeply than our study in r²SCAN, by up to 2 eV in the widest gaps."}, "notes": ["Charges from +4 to −2 were calculated, in a supercell of 80 atoms whose images lie 9.9 Å apart. There, at one mean-value k-point, away from Γ, VASP relaxed 40 defect structures with PBEsol, and then, with r²SCAN, the best at each charge that the defect held. A relaxation stops, often at its first step in the second functional, once it is predicted to gain under 4 meV more in the first or 8 meV in the second, and that gain is counted. One that runs out of steps may have up to 50 meV left. The size correction (after Kumagai and Oba) uses a static permittivity of 9.1 to 9.7 by axis.", "At a charge of 0 or above, the vacancy's holes can bond the anions around it in many ways. So further starting structures brought those anions together, or moved one towards the empty site. The most promising new structures, if any, were also relaxed in r²SCAN, and count where it finds them clearly lower. A still lower one isn't ruled out.", "The remaining notes are on the crystal's structure and ground state.", "The gap in r²SCAN is typically 20 to 30% too narrow, by our tests."], "caution": "Some of these results are doubtful; see the notes after them.", "values": {"host_band_gap_eV": 3.43, "stable_charges": null, "transition_levels": [{"charges": "+4/+2", "above_valence_band_eV": null, "below_conduction_band_eV": null}, {"charges": "+2/-1", "above_valence_band_eV": null, "below_conduction_band_eV": null}, {"charges": "-1/-2", "above_valence_band_eV": 1.8, "below_conduction_band_eV": 1.63}]}, "structure": {"cell": {"a": 4.574, "c": 8.815}, "sites": [["Mg", "2a", 0, 0, 0], ["Ga", "4d", 0, 0.5, 0.25], ["Ge", "2b", 0, 0, 0.5], ["N", "8i", 0.2319, 0.2319, 0.3742]], "relaxed_in": "r²SCAN", "starting_structure": "a calculated one from the Alexandria database"}, "ground_state": {"method": "r²SCAN", "program": "our DFT code", "energy_above_hull_meV_per_atom": 24, "magnetic_order": "none"}, "notes_on_the_results": {"notes": ["VASP then ran HSE06 on five of the defect's structures and on the perfect cell, with the atoms held. Those are the states that were stable in r²SCAN or might become so, and the hybrid hasn't tested any other charge. The valence-band top is the perfect cell's highest level, moved by r²SCAN's step from its k-point to the true top, and the gap of 3.4 eV is HSE06's by our DFT code.", "As the Fermi level rises through the gap, the defect's charge seems to go from +4 to +2, then −1, then −2. (+4/+2) isn't settled: at a charge of +3, no state was found that holds its electron, but with a calculated band mass of 0.21 free-electron masses that would be bound too tightly for a hydrogen-like model. Whatever that state's energy, the charges +4 and +2 cross 0.26 eV above the valence-band top and 3.17 eV below the conduction-band bottom. The charge of +2 may not be stable at all, since the state at a charge of +3 may lie lower. (+2/−1) isn't settled: at a charge of 0, a further hole may well be held like the one before it, but this method can't show by how much. The charge of +2 may not be stable at all, since the state at a charge of 0 may lie lower. (−1/−2) lies 1.80 eV above the valence-band top and 1.63 eV below the conduction-band bottom.", "Counting from the valence-band top, the study from r²SCAN's energies, in the same gap, has (+4/+2) unsettled at 0.28 eV; (+2/−1) unsettled at 0.59 eV; (−1/−2) at 1.98 eV. That study's energy at a charge of −1 isn't plain r²SCAN's, whose self-interaction tends to spread a carrier. The trapped hole's energy is taken from its orbital, as calculated in the same structure without that carrier. Not all of that study's levels are settled.", "At a charge of −2, its 4 nearest N (at first 2.06 Å away) move about 0.1 Å outwards. At a charge of −1, with one unpaired electron and 73% of the atoms' spin on one N, its 4 nearest N (at first 2.06 Å away) move about 0.1 Å outwards. At a charge of +2, one N atom nearby moves 1.1 Å, and then has 1 N at 1.24 Å, while one other N atom moves 1.1 Å. At a charge of +4, one N atom nearby moves 2.2 Å, into the empty site, and then has 3 N at 1.52 to 1.59 Å.", "At a charge of +2, HSE06 leaves a force of 0.9 eV/Å, net of any in the perfect cell, on an atom, so that state might gain up to some tenths of an eV by relaxing. With self-interaction taken out, the study in r²SCAN traps a hole 1.98 eV from the valence-band top, at a charge of −1. Methods can differ by half an eV or more on such a carrier, even on one structure.", "These further numbers aren't settled. By HSE06's own states, at +4, +2, −1 and −2, (+2/−1) lies 0.75 eV above the valence-band top.", "At a charge of +4 it has in effect become N on Mg's site beside a vacancy of N. No barrier to that change was calculated, so a plain vacancy may persist, with other levels. Only the nearest neighbours are listed, so longer bonds may be left out.", "The study in r²SCAN has these doubts, which the hybrid hasn't tested. With the Fermi level at the valence-band top, Ga on Mg's site and a distant vacancy of Ga together cost 1.3 eV less, so there this vacancy may turn into such a pair.", "HSE06 often makes so wide a gap too narrow, by a few tenths of an eV or, in the widest, by over 2 eV, so levels may lie further from one edge or both than is given, and one just inside the true gap may be missed."]}, "run_times": {"this_property": ["Our DFT code, r²SCAN single point (8 atoms, 5×5×5 k-mesh): 6 s on 4 vCPUs (AMD EPYC).", "Our DFT code, HSE06 single point with band energies (8 atoms, 5×5×5 k-mesh, bands at 1 k-point): 22 s on 16 vCPUs (AMD EPYC).", "Our DFT code, r²SCAN single point with band energies (8 atoms, 245 k-points, bands at 4 k-points): 7 s on 4 vCPUs (AMD EPYC).", "Our DFT code, r²SCAN DFPT Γ-point phonons, permittivity and Born charges with their ground state (8 atoms, 147 k-points, further k-points of its own for the field's response): 18 s on 16 vCPUs (AMD EPYC).", "pydefect, finite-size charge corrections, 55 runs: 2 to 5 s each on 4 vCPUs (AMD EPYC), summing to 2.3 min.", "Its runs, timed or not, include those on the perfect crystal, and the semilocal search for the defect's structures."]}}